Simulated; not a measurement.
{"material": "amorphous SiO₂/largely crystalline HfO₂ with an oxide layer of 50% Nb and 50% Zr, at 10.9×10¹⁴ cations/cm²", "family": "thinner and thicker dipole layers between amorphous silica and largely crystalline hafnia", "design": {"dopant": "Zr", "codopant": "Nb", "share": 50, "cations": 12}, "added_cations_1e14_per_cm2": {"Nb": 5.44, "Zr": 5.44}, "method": "Learned potentials made this structure. NEP89 quenched the two films, and PET-MAD relaxed them, and then, with every mass set to 25 u, melted the middle of the stack at 5000 K, held it at 3200 K for 4.5 ps, cooled it to 1400 K in 9 ps and then to 100 K, and relaxed it. r²SCAN at 500 eV (PAW, Γ point, dipole correction) then relaxed it for up to 12 steps, towards 0.12 eV/Å. Atoms tagged 0 stayed where the potentials put them, and those tagged 2 moved as one body. The undoped stacks' and crystalline oxides' values were calculated beforehand in the DFT code, with the same PAW files. A threshold shift is the vacuum step of a blank, which is the same stack with a layer of HfO₂, less this stack's. The blank's layer has as many cations as this one. What HSE06 adds to the blank is taken from a blank with eight. No cell was tested for whether bonds still join the silica to the hafnia.", "check_against_measurements": "At this dose the method failed its check. With La, Al and Y, mean shifts from the blank were 0.37 V off, where predicting no shift gives 0.29, though the three came out in the measured order. From the stack with no layer, which wasn't the check's zero, they were 0.20 V off. The measured values were interpolated or scaled from other doses, and the other elements and quantities are unchecked at this one. No measured shift was compared for Nb. No measured shift was compared for Zr.", "limits": "There is no silicon channel, gate metal or fixed charge, and the layer was put at the interface by hand. The potentials have no explicit long-range electrostatics. PET-MAD's energies favour large dipoles more than r²SCAN's do, so it probably exaggerates differences between layers. The slab's free faces can set its gap. The melt's height is fixed by an assumed volume for each oxide, which the added thickness mostly repeats.", "note": "This is one small glass. Its step scatters from glass to glass by 0.6 to 1.2 V, depending on the layer, so only the mean of many is a prediction. A state's shares are as the DFT code divides it among the atoms, and another division would give other shares.", "zero_of_the_shifts": "The blank only adds HfO₂ to HfO₂, which should shift nothing, yet its vacuum step lies 0.41 ± 0.05 V from that of the stack with no layer, for an unknown cause. So the zero of these shifts is unsure by about that much, and those from the blank were mostly more negative than the measured ones. This layer's mean shift is negative from the blank and positive from the stack with no layer, so the calculation doesn't show which way it moves a threshold.", "threshold_shift_of_all_cells_V": {"mean": -0.252, "standard_error": 0.07, "cells": 127, "mean_from_the_stack_with_no_layer": 0.148}, "r2SCAN": {"vacuum_step_hafnia_less_silica_eV": -0.83, "slab_gap_eV": 3.03, "highest_filled_state_shares": {"Si": 0.0, "O": 0.95, "Hf": 0.05, "Nb": 0.0, "Zr": 0.0}, "lowest_empty_state_shares": {"Si": 0.02, "O": 0.36, "Hf": 0.01, "Nb": 0.45, "Zr": 0.18}, "threshold_shift_V": -0.833, "largest_force_left_eV_per_angstrom": 0.112, "dopants": {"Nb": {"effective_coordination_number": 4.75, "oxygen_bond_angstrom": 1.924, "share_of_its_oxygens_on_Si": 0.15, "share_of_its_oxygens_on_Hf": 0.59}, "Zr": {"effective_coordination_number": 4.79, "oxygen_bond_angstrom": 2.05, "share_of_its_oxygens_on_Si": 0.3, "share_of_its_oxygens_on_Hf": 0.52}}, "Si_O_Si_bridges": 42, "oxygens_on_one_Si": 12, "O_O_bonds": 0}, "structure_from_the_learned_potentials": {"cell_angstrom": [10.5, 10.5, 31.0], "elements": "Si O O Si O O O O O O O O O O Si O O O O Si O Si O Si O O O Si O O Si O Si Si O O O O O Si O O Si Si Si Si Si O O O O O O Si Si O O O Si Si Si Si O O O O O O Si Si O O O O O Hf O O Hf Hf O O O Hf Hf O Hf O Hf O O Hf O O O O O O O O O O Hf Hf O Hf O Hf Hf Hf O O Hf O O O O O O O O Hf O O O O O O Hf O O Hf O Hf Hf O Hf O Hf Hf Hf O O O O O Nb O Zr O Zr O O O O O O O O Zr O O O Nb O Nb O O Zr O O Nb Zr O O Nb O O O O O Zr Nb", "tags": "011000001100101101111111010100100110011011101011111001101100001100000110122221121212221222111222221221211121111121112211121121211222111122212122111111111111111111111111111111111111111", "positions_angstrom": [[5.218, 5.362, 8.008], [2.776, 6.238, 10.835], [8.742, 3.535, 9.373], [4.324, 3.213, 6.119], [1.137, 1.319, 5.935], [6.629, 0.207, 6.137], [0.399, 10.289, 8.089], [4.559, 6.758, 7.449], [2.992, 3.919, 9.762], [9.912, 0.556, 14.471], [2.836, 3.386, 5.477], [2.194, 7.564, 6.665], [0.919, 8.207, 10.048], [7.838, 1.337, 8.255], [1.527, 3.502, 9.268], [0.573, 4.823, 9.425], [4.456, 1.588, 6.248], [9.082, 9.367, 9.766], [4.772, 6.255, 13.641], [0.81, 3.091, 11.933], [5.547, 5.312, 9.57], [4.368, 9.884, 9.445], [5.594, 9.102, 10.132], [5.888, 4.185, 10.704], [0.028, 6.51, 5.517], [10.137, 10.175, 12.03], [10.154, 7.907, 7.67], [1.666, 7.372, 11.275], [5.563, 3.87, 5.243], [4.366, 4.037, 7.542], [0.443, 0.355, 13.277], [4.326, 9.26, 6.296], [7.028, 4.199, 5.945], [9.479, 4.945, 9.132], [1.795, 10.069, 13.665], [3.38, 8.829, 8.661], [7.637, 2.713, 6.153], [6.609, 7.238, 11.402], [5.708, 3.278, 14.235], [1.472, 2.885, 6.214], [2.095, 4.061, 12.237], [7.536, 9.637, 11.907], [6.2, 8.784, 11.572], [0.607, 7.782, 6.347], [3.126, 4.689, 11.173], [0.201, 0.11, 6.468], [8.809, 10.249, 11.114], [7.103, 4.728, 11.631], [10.035, 3.991, 12.295], [5.295, 1.662, 16.365], [5.049, 9.135, 12.686], [1.792, 2.91, 7.805], [9.182, 0.542, 6.156], [7.81, 6.172, 11.383], [7.834, 2.224, 9.601], [9.522, 5.233, 7.566], [6.348, 2.768, 10.055], [3.597, 0.226, 10.601], [10.381, 8.952, 8.902], [7.81, 1.194, 6.653], [5.103, 0.162, 6.689], [3.623, 8.076, 7.236], [0.883, 2.514, 10.389], [8.462, 1.289, 10.757], [5.194, 0.178, 8.297], [0.514, 9.245, 5.632], [6.644, 5.122, 7.24], [0.252, 3.848, 5.74], [9.777, 5.136, 5.979], [4.621, 2.354, 15.034], [2.444, 7.015, 15.098], [8.309, 4.967, 5.257], [1.356, 1.866, 20.415], [5.43, 8.495, 23.932], [5.432, 5.776, 23.748], [1.934, 7.03, 25.33], [1.933, 5.777, 23.748], [3.666, 0.645, 19.868], [8.952, 5.834, 21.695], [5.428, 1.775, 25.321], [7.123, 9.834, 21.962], [3.678, 0.482, 25.686], [10.394, 6.604, 14.992], [7.179, 9.613, 24.218], [0.181, 4.368, 24.235], [1.928, 3.25, 23.939], [10.414, 8.442, 20.322], [7.177, 2.922, 25.755], [8.927, 1.775, 25.324], [8.93, 3.253, 23.943], [3.412, 3.341, 15.52], [3.157, 3.005, 20.388], [9.081, 9.906, 20.021], [7.179, 8.177, 25.752], [1.924, 0.527, 23.734], [8.934, 5.781, 23.754], [8.927, 0.528, 23.735], [1.932, 8.497, 23.931], [0.135, 4.631, 22.181], [0.178, 2.922, 25.757], [5.428, 0.524, 23.734], [7.407, 4.6, 22.116], [3.68, 4.365, 24.228], [2.14, 0.312, 21.605], [7.054, 9.96, 16.291], [4.548, 6.316, 20.268], [3.682, 8.179, 25.75], [6.793, 1.464, 17.645], [7.211, 3.395, 20.482], [10.439, 1.643, 18.891], [3.79, 9.83, 22.124], [2.643, 7.02, 20.695], [5.431, 7.029, 25.33], [2.293, 8.56, 17.456], [1.626, 9.532, 19.928], [10.32, 3.242, 17.743], [7.177, 0.48, 25.691], [3.684, 5.734, 25.703], [0.028, 3.949, 14.881], [6.288, 5.293, 19.851], [3.529, 4.746, 21.646], [3.681, 9.613, 24.214], [7.087, 1.859, 21.884], [8.159, 2.196, 16.003], [7.181, 5.734, 25.708], [9.004, 4.794, 19.984], [8.931, 8.5, 23.94], [0.167, 9.998, 22.048], [8.708, 0.627, 21.65], [5.431, 3.249, 23.936], [0.188, 5.734, 25.711], [1.927, 1.775, 25.322], [9.05, 2.132, 20.318], [5.248, 0.9, 21.513], [10.477, 5.114, 18.666], [7.08, 3.256, 18.382], [0.182, 9.615, 24.216], [0.176, 0.48, 25.691], [8.933, 7.032, 25.336], [0.954, 7.372, 16.611], [7.18, 4.367, 24.233], [8.473, 7.534, 20.712], [3.678, 2.923, 25.752], [0.185, 8.178, 25.75], [6.485, 0.357, 19.427], [3.384, 3.318, 18.444], [9.134, 3.777, 16.016], [5.552, 4.616, 16.501], [6.19, 5.114, 14.622], [8.184, 4.826, 14.643], [7.039, 8.892, 20.02], [6.828, 7.787, 18.243], [4.639, 9.529, 17.797], [4.422, 6.136, 18.281], [4.138, 1.27, 13.895], [5.411, 7.98, 20.636], [0.096, 7.165, 18.696], [1.072, 1.771, 12.806], [8.594, 6.526, 12.74], [3.408, 4.604, 17.067], [6.385, 6.869, 15.972], [2.693, 8.278, 12.233], [1.499, 4.632, 20.014], [3.655, 7.654, 13.925], [5.232, 2.752, 20.478], [2.778, 10.08, 18.442], [0.271, 7.07, 21.744], [3.48, 1.88, 22.069], [9.063, 10.355, 16.074], [1.503, 5.464, 17.228], [0.675, 6.602, 12.316], [1.743, 5.704, 21.64], [6.67, 5.608, 17.879], [4.6, 4.238, 11.67], [4.539, 8.702, 15.201], [5.82, 8.596, 16.682], [8.741, 5.264, 17.288], [8.938, 0.767, 17.842], [10.059, 8.809, 16.485], [1.537, 0.778, 17.796], [8.75, 6.086, 10.049], [3.459, 10.5, 12.596], [10.042, 5.586, 13.534]]}, "structure_after_r2SCAN": {"cell_angstrom": [10.5, 10.5, 31.0], "elements": "Si O O Si O O O O O O O O O O Si O O O O Si O Si O Si O O O Si O O Si O Si Si O O O O O Si O O Si Si Si Si Si O O O O O O Si Si O O O Si Si Si Si O O O O O O Si Si O O O O O Hf O O Hf Hf O O O Hf Hf O Hf O Hf O O Hf O O O O O O O O O O Hf Hf O Hf O Hf Hf Hf O O Hf O O O O O O O O Hf O O O O O O Hf O O Hf O Hf Hf O Hf O Hf Hf Hf O O O O O Nb O Zr O Zr O O O O O O O O Zr O O O Nb O Nb O O Zr O O Nb Zr O O Nb O O O O O Zr Nb", "tags": "011000001100101101111111010100100110011011101011111001101100001100000110122221121212221222111222221221211121111121112211121121211222111122212122111111111111111111111111111111111111111", "positions_angstrom": [[5.218, 5.362, 8.008], [2.835, 6.225, 10.808], [8.794, 3.522, 9.369], [4.324, 3.213, 6.119], [1.137, 1.319, 5.935], [6.629, 0.207, 6.137], [0.399, 10.289, 8.089], [4.559, 6.758, 7.449], [3.015, 3.915, 9.74], [10.004, 0.712, 14.404], [2.836, 3.386, 5.477], [2.194, 7.564, 6.665], [0.927, 8.189, 10.014], [7.838, 1.337, 8.255], [1.547, 3.514, 9.256], [0.6, 4.838, 9.424], [4.456, 1.588, 6.248], [9.086, 9.349, 9.779], [4.826, 6.239, 13.497], [0.899, 3.01, 11.899], [5.574, 5.308, 9.567], [4.373, 9.88, 9.438], [5.607, 9.094, 10.104], [5.924, 4.186, 10.702], [0.028, 6.51, 5.517], [10.154, 10.131, 12.047], [10.154, 7.907, 7.67], [1.689, 7.344, 11.221], [5.563, 3.87, 5.243], [4.366, 4.037, 7.542], [0.519, 0.316, 13.255], [4.326, 9.26, 6.296], [7.028, 4.199, 5.945], [9.504, 4.942, 9.129], [1.818, 9.982, 13.711], [3.38, 8.829, 8.661], [7.637, 2.713, 6.153], [6.659, 7.276, 11.405], [5.791, 3.277, 14.119], [1.472, 2.885, 6.214], [2.136, 4.032, 12.209], [7.527, 9.682, 11.902], [6.202, 8.81, 11.555], [0.607, 7.782, 6.347], [3.165, 4.675, 11.15], [0.201, 0.11, 6.468], [8.831, 10.243, 11.121], [7.109, 4.769, 11.651], [10.091, 3.842, 12.297], [5.326, 1.666, 16.252], [5.023, 9.147, 12.635], [1.792, 2.91, 7.805], [9.182, 0.542, 6.156], [7.844, 6.202, 11.38], [7.882, 2.219, 9.601], [9.522, 5.233, 7.566], [6.407, 2.771, 10.073], [3.6, 0.235, 10.573], [10.381, 8.952, 8.902], [7.81, 1.194, 6.653], [5.103, 0.162, 6.689], [3.623, 8.076, 7.236], [0.916, 2.493, 10.341], [8.531, 1.286, 10.746], [5.194, 0.178, 8.297], [0.514, 9.245, 5.632], [6.644, 5.122, 7.24], [0.252, 3.848, 5.74], [9.777, 5.136, 5.979], [4.688, 2.378, 14.924], [2.526, 6.93, 15.008], [8.309, 4.967, 5.257], [1.433, 1.826, 20.246], [5.484, 8.454, 23.755], [5.485, 5.735, 23.571], [1.987, 6.989, 25.153], [1.986, 5.736, 23.571], [3.734, 0.638, 19.681], [9.005, 5.811, 21.526], [5.482, 1.734, 25.144], [7.185, 9.791, 21.783], [3.732, 0.441, 25.509], [10.473, 6.521, 14.904], [7.233, 9.572, 24.041], [0.234, 4.327, 24.059], [1.981, 3.209, 23.762], [10.492, 8.416, 20.163], [7.231, 2.881, 25.578], [8.981, 1.734, 25.147], [8.984, 3.212, 23.766], [3.481, 3.376, 15.38], [3.227, 2.966, 20.225], [9.186, 9.906, 19.837], [7.233, 8.136, 25.575], [1.977, 0.486, 23.558], [8.988, 5.74, 23.577], [8.981, 0.487, 23.558], [1.986, 8.456, 23.755], [0.179, 4.594, 22.002], [0.232, 2.881, 25.58], [5.482, 0.483, 23.557], [7.458, 4.58, 21.935], [3.734, 4.324, 24.051], [2.2, 0.277, 21.44], [7.099, 9.936, 16.128], [4.591, 6.313, 20.035], [3.736, 8.137, 25.574], [6.843, 1.432, 17.501], [7.256, 3.361, 20.332], [10.48, 1.565, 18.762], [3.846, 9.789, 21.934], [2.697, 6.962, 20.509], [5.485, 6.988, 25.154], [2.38, 8.554, 17.286], [1.707, 9.495, 19.752], [10.358, 3.182, 17.642], [7.231, 0.439, 25.514], [3.737, 5.692, 25.526], [0.134, 3.87, 14.833], [6.292, 5.227, 19.659], [3.567, 4.687, 21.493], [3.735, 9.572, 24.037], [7.15, 1.822, 21.733], [8.176, 2.126, 15.862], [7.235, 5.693, 25.531], [9.035, 4.802, 19.804], [8.985, 8.459, 23.763], [0.228, 9.946, 21.873], [8.761, 0.598, 21.489], [5.484, 3.208, 23.76], [0.242, 5.693, 25.534], [1.981, 1.734, 25.146], [9.133, 2.12, 20.19], [5.313, 0.863, 21.365], [10.539, 5.08, 18.51], [7.173, 3.211, 18.228], [0.236, 9.574, 24.039], [0.229, 0.439, 25.514], [8.987, 6.991, 25.159], [1.021, 7.369, 16.503], [7.234, 4.326, 24.056], [8.551, 7.531, 20.552], [3.732, 2.882, 25.575], [0.239, 8.137, 25.573], [6.587, 0.328, 19.289], [3.531, 3.47, 18.325], [9.2, 3.681, 15.909], [5.659, 4.618, 16.338], [6.304, 5.118, 14.446], [8.297, 4.736, 14.51], [7.12, 8.868, 19.85], [6.94, 7.744, 18.073], [4.744, 9.501, 17.665], [4.518, 6.243, 18.044], [4.18, 1.284, 13.812], [5.483, 7.941, 20.436], [0.145, 7.152, 18.515], [1.295, 1.63, 12.662], [8.655, 6.516, 12.721], [3.491, 4.684, 16.878], [6.497, 6.848, 15.767], [2.681, 8.28, 12.164], [1.525, 4.583, 19.852], [3.699, 7.619, 13.816], [5.298, 2.697, 20.322], [2.857, 10.077, 18.278], [0.336, 7.022, 21.562], [3.541, 1.837, 21.902], [9.102, 10.353, 15.917], [1.564, 5.445, 17.106], [0.706, 6.517, 12.22], [1.794, 5.645, 21.473], [6.78, 5.579, 17.716], [4.627, 4.194, 11.646], [4.584, 8.646, 15.109], [5.896, 8.547, 16.547], [8.815, 5.221, 17.117], [8.978, 0.72, 17.688], [10.154, 8.827, 16.263], [1.591, 0.752, 17.64], [8.759, 6.078, 10.034], [3.419, 10.53, 12.565], [10.101, 5.498, 13.47]]}, "run_times": ["melt and quench of 2 cells with the learned potential PET-MAD, 64 runs (183 atoms): 2,606 to 5,944 s each on 4 vCPUs (AMD EPYC, Intel Xeon).", "r²SCAN relaxation, 127 runs (183 atoms): 111 to 763 s each on 16 vCPUs (AMD EPYC, Intel Xeon).", "HSE06 single point, 4 runs (183 atoms): 611 to 882 s each on 16 vCPUs (AMD EPYC, Intel Xeon)."]}